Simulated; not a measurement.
{"formula": "TiNb2C2", "space_group": "C2/c", "property": "optical response and colour of a metal", "method": {"name": "r²SCAN", "program": "dft", "known_error": "In our tests on 21 metals, its reflectance near 633 nm missed the measured one by 4 percentage points in the median, but by 19 to 28 in copper, TiN and AuAl₂, and in an earlier test by 38 in VN."}, "notes": ["The spectrum is that of independent particles, without local fields or spin–orbit coupling. The free electrons' damping isn't calculated, but taken as 0.1 eV. The transitions between bands are smeared by 0.1 eV, and their lifetimes, which would smooth peaks and dips, are left out.", "A reflectance is a flat surface's at normal incidence, and the colour is that of its mirror reflection in daylight. They and ε are means over polarisations. The film is free-standing and has that mean ε, and the sunlight is AM1.5G. The sphere is far smaller than the wavelength, and a value for a range is a mean over photon energy. The dip is the lowest clear local minimum from 390 to 750 nm, and its place is only rough.", "The lowest plasmon is taken as the first energy at which ε₁ rises through zero with an ε₂ under 2, or under 5 if that zero is sharp. The strongest peak of energy loss can lie far higher. Over 8 eV ε₁ often grazes zero, so the plasmon can be many eV wide, and another zero could have counted. Its energy hasn't been tested against measurement."], "values": {"unscreened_plasma_energy_of_free_electrons_eV": 3.64, "least_unscreened_plasma_energy_over_polarisations_eV": 2.56, "polarisation_of_plasmon_and_onset": "in the direction in which the crystal conducts best", "lowest_plasmon_eV": 22.3, "interband_onset_eV": null, "reflectance_percent": {"450 nm": 42, "550 nm": 52, "633 nm": 54, "650 nm": 54}, "permittivity_at_633_nm": {"ε1": 0.73, "ε2": 21}, "dip_in_reflectance": {"wavelength_nm": 450, "reflectance_percent": 42}, "interband_ε2": {"0.5 eV": 55, "0.75 eV": 30, "1 eV": 25, "1.25 eV": 26, "1.5 eV": 28, "2 eV": 20, "3 eV": 13, "5 eV": 10}, "colour_CIELAB": {"L*": 77, "a*": -2, "b*": 10, "C*": 10}, "sunlight_absorbed_by_an_opaque_piece_percent": 45, "daylight_through_a_10_nm_film_percent": 25, "width_of_hyperbolic_range_eV": 0.0, "absorption_of_a_small_sphere_in_water_um2_per_um3": {"400 to 700 nm": 15, "700 to 1350 nm": 5.0}, "mean_interband_ε2_from_800_to_2500_nm": 30}, "structure": {"cell": {"a": 5.373, "b": 9.43, "c": 5.378, "beta": 109.03}, "sites": [["Ti", "4e", 0, 0.0684, 0.25], ["Nb", "4e", 0, 0.4308, 0.25], ["Nb", "4e", 0, 0.7517, 0.25], ["C", "8f", 0.2457, 0.0829, 0.0015]], "relaxed_in": "r²SCAN", "starting_structure": "a calculated one from the Alexandria database"}, "ground_state": {"method": "r²SCAN", "program": "dft", "energy_above_hull_meV_per_atom": 53, "magnetic_order": "none"}, "notes_on_the_results": {"notes": ["The free electrons' plasma energy is 3.64 eV (4.8 at 53° from a, 3.1 at 34° from c and 2.6 along b). The plasmon is given for light polarised in the direction in which the crystal conducts best. That polarisation's ε₁ first rises through zero at 1.32 eV, but with an ε₂ of 22 that is too damped to count as a plasmon. The lowest zero that is sharp, or has little loss, is the plasmon at 22.30 eV.", "For light polarised in the direction in which the crystal conducts best, the ε₂ of the transitions between bands is already over 1 at 0.3 eV, the lowest energy that is looked at, so no onset is given. A clear window, in which it stays under 1 just above the plasmon, is looked for only where the plasmon lies under 5 eV.", "At 633 nm, by axis, ε is −1.5 + 21i at 52° from a, 1.8 + 21i at 33° from c and 1.9 + 20i along b. Depending on the polarisation, the reflectance runs from 52 to 56%, a contrast of 4 points.", "The absorption of a small sphere of it in water has no strong, clear peak between 0.5 and 5 eV, but rises to 45 μm² per μm³ by 5 eV. The sphere's plasmon needs ε₁ near −3.5 and a small ε₂.", "From 1.70 eV to 2.56 eV, ε₁ is negative for one polarisation and positive for another, and that is the widest of several such stretches. But to count as hyperbolic it has to be larger in size than ε₂ in both, and no such range is 0.05 eV wide. Within that stretch it comes nearest at 2.20 eV, where ε is −2.8 + 17i at 54° from a and 2.7 + 18i at 35° from c."]}, "run_times": {"this_property": ["r²SCAN single point with independent-particle optics (10 atoms, 8×8×8 k-mesh, 72 empty bands): 7.3 min on 16 vCPUs (AMD EPYC)."]}}